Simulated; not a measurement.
{"formula": "CuAg12Au3", "space_group": "P4/mmm", "property": "Mössbauer parameters", "of": {"nucleus": "197Au"}, "method": {"name": "r²SCAN", "program": "dft", "known_error": "Those of linear gold(I) were 11 to 38% too small, and those of square-planar gold(III) up to 1.9 mm/s off, most of all where the measured one is near zero."}, "notes": ["Spin–orbit coupling is left out, which can move the gradients at and beside Au. In our tests it moved some heavy elements' by next to nothing, and Bi's in Bi₂Se₃ by over half."], "caution": "Some of these results are doubtful; see the notes after them.", "values": {"sites": {"Au1": {"isomer_shift_mm_per_s": null, "quadrupole_splitting_mm_per_s": 0.05, "Vzz_1e21_V_per_m2": 0.43, "asymmetry": 0, "Vzz_axis": "along c"}, "Au2": {"isomer_shift_mm_per_s": null, "quadrupole_splitting_mm_per_s": 0.04, "Vzz_1e21_V_per_m2": 0.39, "asymmetry": 0, "Vzz_axis": "along c"}}}, "structure": {"cell": {"a": 4.085, "c": 16.267}, "sites": [["Cu", "1a", 0, 0, 0], ["Ag", "1c", 0.5, 0.5, 0], ["Ag", "1d", 0.5, 0.5, 0.5], ["Ag", "2h", 0.5, 0.5, 0.2456], ["Ag", "4i", 0, 0.5, 0.1183], ["Ag", "4i", 0, 0.5, 0.3728], ["Au", "1b", 0, 0, 0.5], ["Au", "2g", 0, 0, 0.2457]], "relaxed_in": "r²SCAN", "starting_structure": "a calculated one from the Alexandria database"}, "ground_state": {"method": "r²SCAN", "program": "dft", "energy_above_hull_meV_per_atom": 26, "magnetic_order": "none"}, "notes_on_the_results": {"notes": ["The parameters are for atoms at rest. Velocities are for the γ ray of 77.3 keV. The splitting has the sign of eQVzz, for the ground level's tabulated quadrupole moment Q of +547 mb (Stone, IAEA, INDC(NDS)-0833, 2021). A site's number counts its element's sites in the structure's order.", "At Au1 the isomer shift comes out as +1.41 mm/s.", "At Au1, a coarser mesh of k-points changes the quadrupole splitting by 0.01 mm/s.", "At Au2 the isomer shift comes out as +1.48 mm/s.", "At Au2, a coarser mesh of k-points changes the quadrupole splitting by 0.01 mm/s.", "By Löwdin's projections in the DFT code, Au1's d orbitals hold 9.81 electrons, and dxy + dx²−y² − (dxz + dyz)/2 − dz² is 0.00, with z along the axis of Vzz; Au2's d orbitals hold 9.81 electrons, and dxy + dx²−y² − (dxz + dyz)/2 − dz² is 0.00, with z along the axis of Vzz. These counts move charge from anions to cations, so they compare only between sites with like neighbours, and to about 0.03 electron. A positive imbalance makes Vzz more positive, but uneven p orbitals, which aren't counted, often outweigh it.", "The isomer shift is against a source in Pt, from the density at the nucleus by a straight line that is fitted to the measured shifts of 12 sites. It misses those by nearly a fifth of their range, so the shift isn't given as a value."]}, "run_times": {"this_property": ["r²SCAN single point with electric field gradients (16 atoms, 676 k-points): 95 s on 4 vCPUs (Intel Xeon).", "r²SCAN single point with electric field gradients on a coarser k-mesh as a check (16 atoms, 324 k-points): 53 s on 4 vCPUs (Intel Xeon).", "r²SCAN single point (16 atoms, 768 k-points): 47 s on 16 vCPUs (Intel Xeon).", "Together these used 22 vCPU-minutes."]}}